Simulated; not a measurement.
{"formula": "La3N2Cl3", "space_group": "Cmcm", "property": "refractive index and optical absorption", "method": {"name": "r²SCAN+rVV10 by independent particles, moved to HSE06's gap, without excitons, local fields, phonons or spin–orbit coupling", "program": "dft", "known_error": "In our tests on 54 crystals with direct gaps over 1.2 eV, it missed the refractive index measured below the gap by 3% on average, while Abbe numbers were about a quarter too high, and absorption near the edge was often only half the measured."}, "notes": ["r²SCAN+rVV10 misplaces the f levels of La, so the transitions from or to them are unreliable.", "The onsets share the error of HSE06's gap. In our tests on 150 semiconductors to which it gave 1 to 4 eV, HSE06 missed the measured gap by 0.3 eV on average, and was up to about 1 eV too narrow in ionic ones.", "Coordinates of k are in the reciprocal axes of the conventional cell.", "The remaining notes are on the crystal's structure and ground state.", "The gap in r²SCAN+rVV10 is typically 20 to 30% too narrow, by our tests."], "caution": "The crystal's structure or ground state is in some doubt; see the notes after the results.", "values": {"refractive_index_at_long_wavelengths": 2.22, "electronic_permittivity": 4.93, "refractive_index_at_589_nm": 2.31, "refractive_index_at_589_nm_by_polarisation": {"along a": 2.3, "along b": 2.24, "along c": 2.4}, "birefringence_at_long_wavelengths": 0.132, "birefringence_at_589_nm": 0.159, "abbe_number": null, "onset_of_direct_absorption_at_1_per_μm_eV": 2.85, "onset_above_band_gap_eV": 0.6, "onset_of_direct_absorption_at_10_per_μm_eV": 4.03, "direct_absorption_at_589_nm_per_μm": 0, "efficiency_of_an_ideal_solar_cell_0.5_μm_thick_by_direct_absorption_percent": 3.7}, "structure": {"cell": {"a": 3.947, "b": 13.314, "c": 13.571}, "sites": [["La", "4c", 0, 0.2003, 0.25], ["La", "8f", 0, 0.1456, 0.5394], ["N", "8f", 0, 0.2638, 0.0881], ["Cl", "4c", 0, 0.8606, 0.25], ["Cl", "8f", 0, 0.449, 0.6202]], "relaxed_in": "r²SCAN+rVV10", "starting_structure": "a calculated one from the Alexandria database"}, "ground_state": {"method": "r²SCAN+rVV10", "program": "dft", "energy_above_hull_meV_per_atom": 39, "magnetic_order": "none"}, "notes_on_the_results": {"notes": ["Every transition is moved up by 0.70 eV, which makes the least direct gap 2.72 eV, as in HSE06. The band gap in HSE06 is 2.25 eV, and without phonons nothing is absorbed between the two.", "The transition across r²SCAN+rVV10's least direct gap, at the zone-boundary point k = (0, 1, 0), is forbidden or nearly so: its Kane energy 2|p|²/m is under 0.01 eV. The first transition at that point whose mean Kane energy is 1 eV or more lies 2.12 eV higher.", "Some polarisation reaches 1 per μm at 2.82 eV, and each has done so by 3.35 eV. But they don't all reach it at once until 3.82 eV. By axis, it is first reached at 3.35 eV along a, 2.98 eV along b and 2.82 eV along c.", "Up to 10 eV, the mean ε₂, smoothed by 0.1 eV, has peaks of 5.7 at 5.9 eV and 6.5 at 8.9 eV.", "The mean index rises by 0.0794 from 656 to 486 nm, for an Abbe number of 16.5, which doesn't count, since the crystal absorbs at or near those wavelengths.", "Sunlight (AM1.5G) offers 9.8 mA/cm² above the band gap of 2.25 eV, of which a film 500 nm thick on a mirror, with no reflection at its front, absorbs 2.1 by direct transitions. With only the radiative loss of a perfect absorber with that gap, a film's efficiency would be 3.7%. With so indirect a gap a real film also absorbs with a phonon's help, as silicon does, and could be far more efficient.", "The remaining notes are on the crystal's structure and ground state.", "The crystal's strongest bonds, judged by their lengths, formed layers before its relaxation, and now form a three-dimensional network."]}, "run_times": {"this_property": ["HSE06 single point with band energies (16 atoms, 24 k-points, bands at 4 k-points): 15 s on 16 vCPUs (AMD EPYC).", "r²SCAN+rVV10 single point with independent-particle optics (16 atoms, 48 k-points, 24-point k-mesh for the optics, 203 bands, k·p interpolation between the k-points): 2.2 min on 4 vCPUs (Intel Xeon).", "r²SCAN+rVV10 single point with independent-particle optics (16 atoms, 48 k-points, 1 k-point for the optics, 99 empty bands): 42 s on 4 vCPUs (Intel Xeon).", "Together these used 16 vCPU-minutes."]}}